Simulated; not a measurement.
{"formula": "ReNClF5", "space_group": "P2_1/m", "property": "Bader charges", "method": {"name": "r²SCAN+rVV10, with Bader's analysis of the density", "program": "our DFT code", "known_error": "In our tests on over 100 crystals, our DFT code's and VASP's mean charges of an element differed by 0.01 e in the median, and by about 0.3 e at most, in perchlorates, where our DFT code's match a calculation with all the electrons."}, "notes": ["Sites are numbered by element in the order of the structure's list, and are given only where an element's atoms differ by 0.05 e or more.", "A Bader charge is not an oxidation state: in a salt it's usually smaller, and in an alloy it also counts how the atoms share the space.", "Our own script averages the atoms' charges, and gives any maximum of the density on a bond between two like atoms of a non-metal or metalloid to those atoms.", "The values leave out spin–orbit coupling.", "The remaining notes are on the crystal's structure and ground state.", "In a crystal of molecules, the gap in r²SCAN+rVV10 was typically 35 to 45% narrower than by G₀W₀ in our tests."], "structure": {"cell": {"a": 4.702, "b": 8.217, "c": 6.345, "beta": 92}, "sites": [["Re", "2e", 0.0199, 0.25, 0.3117], ["N", "2e", 0.2291, 0.25, 0.5408], ["Cl", "2e", 0.4116, 0.25, 0.7526], ["F", "2e", 0.7815, 0.25, 0.0614], ["F", "4f", 0.2336, 0.5935, 0.5954], ["F", "4f", 0.2187, 0.0892, 0.1765]], "relaxed_in": "r²SCAN+rVV10", "starting_structure": "a calculated one from the Materials Project"}, "values": {"mean_charges_e": {"Re": 3.14, "N": -0.76, "Cl": 0.59, "F": -0.6}, "charges_of_unlike_sites_e": {"F1": -0.64, "F2": -0.6, "F3": -0.57}, "mean_basin_volumes_Å3": {"Re": 8.9, "N": 12.7, "Cl": 24.3, "F": 15.1}}, "ground_state": {"method": "r²SCAN+rVV10", "program": "our DFT code", "energy_above_hull_meV_per_atom": 110, "magnetic_order": "none"}, "run_times": {"this_property": ["Our DFT code, r²SCAN+rVV10 single point with Bader charges (16 atoms, 144 k-points): 12 s on 16 vCPUs (AMD EPYC)."]}}